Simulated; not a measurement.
{"material": "amorphous SiO₂/largely crystalline HfO₂ with an oxide layer of 75% Ce and 25% Eu", "family": "dipole layers between amorphous silica and largely crystalline hafnia", "design": {"dopant": "Eu", "codopant": "Ce", "share": 75}, "added_cations_1e14_per_cm2": {"Ce": 5.44, "Eu": 1.81}, "method": "Learned potentials made this structure. NEP89 quenched the two films, and PET-MAD relaxed them, and then, with every mass set to 25 u, melted the middle of the stack at 5000 K, held it at 3200 K for 4.5 ps, cooled it to 1400 K in 9 ps and then to 100 K, and relaxed it. r²SCAN in VASP at 420 eV (PAW, Γ point, dipole correction) then relaxed it for up to 12 steps, towards 0.12 eV/Å. Atoms tagged 0 stayed where the potentials put them, and those tagged 2 moved as one body. A threshold shift is the vacuum step of a blank, which is the same stack with a layer of HfO₂, less this stack's. The learned potential is poor for open 4f shells, so it melted Y in place of Eu, and only the DFT relaxation tells the two apart. There Eu is trivalent, with its 4f electrons held in the core, so their levels are left out of the gap. Our DFT code has no PAW file of Eu, Gd or Yb with 4f in the core, so VASP calculated these cells. The undoped ones are our DFT code's.", "check_against_measurements": "This method missed its check: for six elements, differences between mean shifts were 0.32 V off, where 0.25 was allowed and predicting no change gives 0.44. That supports a large change's direction, and not its size. The other quantities are unchecked. No measured shift was compared for Ce. No measured shift was compared for Eu.", "limits": "There is no silicon channel, gate metal or fixed charge, and the layer was put at the interface by hand. The potentials have no explicit long-range electrostatics. PET-MAD's energies favour large dipoles more than r²SCAN's do, so it probably exaggerates differences between layers. The slab's free faces can set its gap. The melt's height is fixed by an assumed volume for each oxide, which the added thickness mostly repeats.", "note": "This is one small glass. Its step scatters from glass to glass by 0.6 to 1.2 V, depending on the layer, so only the mean of many is a prediction. A state's shares are of its weight inside VASP's PAW spheres, and another division would give other shares.", "zero_of_the_shifts": "The blank only adds HfO₂ to HfO₂, which should shift nothing, yet its vacuum step lies 0.26 ± 0.05 V from that of the stack with no layer, for an unknown cause. So the zero of these shifts is unsure by about that much, and those from the blank were mostly more negative than the measured ones.", "threshold_shift_of_all_cells_V": {"mean": -0.483, "standard_error": 0.062, "cells": 123, "mean_from_the_stack_with_no_layer": -0.203}, "r2SCAN": {"vacuum_step_hafnia_less_silica_eV": -1.0, "slab_gap_eV": 1.305, "highest_filled_state_shares": {"O": 0.89, "Si": 0.0, "Hf": 0.03, "Ce": 0.04, "Eu": 0.04}, "lowest_empty_state_shares": {"O": 0.01, "Si": 0.0, "Hf": 0.0, "Ce": 0.99, "Eu": 0.0}, "threshold_shift_V": -0.418, "largest_force_left_eV_per_angstrom": 0.111, "dopants": {"Ce": {"effective_coordination_number": 4.52, "oxygen_bond_angstrom": 2.205, "share_of_its_oxygens_on_Si": 0.39, "share_of_its_oxygens_on_Hf": 0.71}, "Eu": {"effective_coordination_number": 5.95, "oxygen_bond_angstrom": 2.297, "share_of_its_oxygens_on_Si": 0.55, "share_of_its_oxygens_on_Hf": 0.73}}, "Si_O_Si_bridges": 36, "oxygens_on_one_Si": 24, "O_O_bonds": 0}, "structure_from_the_learned_potentials": {"cell_angstrom": [10.5, 10.5, 30.0], "elements": "O O O O O O Si O O O O O Si Si O O Si O O Si O O Si Si O O O Si O Si Si O O O O O Si O O O Si O O Si Si Si O Si Si Si Si Si O O Si Si O O O O O Si O O Si O O O O O O O Hf O Hf Hf O Hf Hf Hf O Hf O O O O O O O Hf Hf O Hf Hf O O O O Hf O O O Hf O O O O Hf O O O O O Hf O O O Hf Hf Hf O Hf O O O Hf Hf O O O O O O O O O O Hf Hf O O O Hf O Ce Ce O O O Ce O O Ce Ce O O O O O Eu O O Ce O O Eu O", "tags": "11011101000011110100001111110101011001101010001011111001111110011000000121112121222212212121211121221121211211122111211112222122112212222121112211111111111111111111111", "positions_angstrom": [[7.854, 4.137, 11.379], [4.264, 0.314, 10.894], [5.738, 10.232, 6.503], [7.099, 5.487, 19.528], [3.537, 0.336, 15.193], [8.507, 1.547, 11.53], [6.43, 6.566, 7.732], [5.746, 7.684, 11.271], [1.25, 0.537, 7.616], [0.655, 1.933, 5.496], [3.642, 8.702, 6.942], [6.142, 5.999, 9.253], [3.573, 1.903, 14.368], [5.027, 6.608, 10.285], [10.042, 1.377, 9.286], [3.427, 2.916, 13.058], [0.728, 7.141, 8.132], [2.233, 1.697, 9.684], [9.621, 7.134, 5.586], [8.644, 1.46, 8.471], [10.139, 5.967, 7.89], [3.02, 0.403, 5.823], [6.939, 5.841, 17.901], [8.374, 4.92, 12.738], [9.659, 0.555, 13.467], [5.777, 9.048, 14.451], [7.179, 5.963, 13.155], [3.229, 7.78, 17.435], [0.461, 9.756, 5.391], [9.956, 0.86, 11.92], [0.999, 1.764, 8.653], [4.478, 5.426, 11.223], [2.16, 6.698, 7.48], [0.731, 7.564, 9.712], [9.119, 3.826, 13.721], [4.944, 6.432, 7.017], [1.363, 0.512, 6.0], [7.704, 2.526, 9.26], [6.622, 10.104, 12.107], [7.773, 0.113, 8.245], [3.17, 0.346, 9.745], [8.379, 9.39, 6.074], [9.732, 5.832, 12.357], [7.14, 9.61, 7.131], [4.124, 10.233, 6.881], [3.674, 7.267, 7.652], [4.74, 0.744, 13.331], [10.28, 2.947, 6.481], [10.129, 7.312, 12.999], [0.947, 2.229, 15.894], [0.928, 8.814, 10.749], [7.535, 2.644, 10.855], [6.031, 2.135, 11.261], [0.056, 8.493, 7.537], [9.87, 8.713, 6.084], [5.499, 0.703, 11.809], [4.3, 6.203, 14.307], [0.919, 7.979, 12.186], [6.504, 3.145, 13.667], [0.299, 7.106, 14.474], [0.545, 2.08, 11.822], [9.252, 5.818, 6.534], [8.962, 2.128, 7.019], [1.353, 1.277, 17.104], [4.344, 9.804, 14.21], [9.746, 4.379, 5.89], [3.961, 7.389, 9.247], [6.796, 8.162, 7.795], [7.65, 5.815, 6.939], [4.055, 0.388, 8.374], [0.745, 3.134, 7.796], [2.226, 9.584, 10.146], [5.148, 6.706, 23.079], [8.414, 1.515, 20.991], [9.47, 0.452, 17.374], [10.094, 8.905, 20.53], [5.147, 2.822, 24.552], [6.894, 7.662, 20.306], [3.397, 4.118, 24.182], [6.807, 8.186, 12.819], [1.648, 2.823, 24.555], [6.899, 9.369, 24.18], [10.398, 0.339, 22.794], [6.897, 2.868, 22.598], [7.751, 0.033, 18.279], [5.15, 8.074, 24.55], [5.147, 0.015, 24.604], [3.631, 6.678, 18.559], [3.395, 2.868, 22.598], [2.538, 7.05, 14.191], [3.398, 9.369, 24.18], [5.45, 0.788, 17.144], [6.895, 4.118, 24.182], [10.208, 2.051, 20.226], [5.77, 4.9, 17.358], [3.41, 0.458, 19.694], [3.398, 0.34, 22.79], [1.877, 6.679, 20.954], [8.645, 6.705, 23.08], [10.401, 8.119, 22.594], [8.287, 5.642, 16.967], [2.052, 5.427, 13.095], [10.398, 9.366, 24.181], [1.565, 1.797, 20.952], [3.399, 5.591, 22.793], [8.112, 9.358, 20.593], [5.34, 1.583, 20.999], [1.647, 6.704, 23.078], [2.165, 4.19, 20.034], [10.193, 0.163, 19.373], [9.845, 1.854, 15.792], [8.648, 8.073, 24.551], [8.647, 0.015, 24.609], [6.911, 3.657, 20.545], [5.088, 6.894, 20.985], [4.884, 4.136, 20.56], [10.398, 2.866, 22.6], [9.316, 3.812, 16.851], [6.863, 0.45, 20.022], [5.58, 2.838, 17.17], [4.374, 8.689, 16.768], [5.149, 1.455, 23.08], [3.399, 8.118, 22.596], [1.647, 5.264, 24.605], [5.147, 5.264, 24.607], [3.473, 2.449, 20.277], [1.647, 1.455, 23.082], [8.649, 2.824, 24.555], [8.781, 6.93, 20.998], [9.105, 3.937, 20.452], [8.644, 5.264, 24.608], [6.896, 5.591, 22.792], [1.449, 9.464, 21.038], [6.901, 8.119, 22.595], [1.647, 8.073, 24.549], [6.9, 0.343, 22.792], [1.648, 0.014, 24.608], [3.532, 5.623, 20.237], [10.396, 4.118, 24.184], [7.997, 0.076, 15.731], [10.386, 7.588, 19.081], [5.664, 9.31, 19.91], [8.649, 1.456, 23.083], [10.395, 5.591, 22.794], [5.027, 4.563, 13.177], [10.428, 7.172, 16.902], [6.751, 2.504, 19.015], [3.891, 2.62, 18.326], [9.716, 2.484, 18.294], [1.021, 3.711, 13.078], [0.681, 3.844, 15.835], [10.344, 9.998, 11.07], [3.288, 9.03, 20.454], [7.988, 1.675, 14.367], [8.777, 8.188, 12.943], [7.559, 2.946, 16.338], [0.04, 5.196, 18.004], [6.842, 7.484, 18.145], [4.392, 2.788, 15.451], [6.461, 9.434, 16.829], [2.371, 8.894, 18.259], [10.035, 9.124, 16.799], [0.031, 5.504, 20.116], [3.295, 8.796, 13.562], [1.862, 1.984, 14.581], [3.319, 0.39, 17.52], [2.279, 7.133, 16.247]]}, "structure_after_r2SCAN": {"cell_angstrom": [10.5, 10.5, 30.0], "elements": "O O O O O O Si O O O O O Si Si O O Si O O Si O O Si Si O O O Si O Si Si O O O O O Si O O O Si O O Si Si Si O Si Si Si Si Si O O Si Si O O O O O Si O O Si O O O O O O O Hf O Hf Hf O Hf Hf Hf O Hf O O O O O O O Hf Hf O Hf Hf O O O O Hf O O O Hf O O O O Hf O O O O O Hf O O O Hf Hf Hf O Hf O O O Hf Hf O O O O O O O O O O Hf Hf O O O Hf O Ce Ce O O O Ce O O Ce Ce O O O O O Eu O O Ce O O Eu O", "tags": "11011101000011110100001111110101011001101010001011111001111110011000000121112121222212212121211121221121211211122111211112222122112212222121112211111111111111111111111", "positions_angstrom": [[7.951, 4.152, 11.414], [4.31, 0.39, 10.889], [5.738, 10.232, 6.503], [7.114, 5.479, 19.602], [3.605, 0.334, 15.16], [8.589, 1.564, 11.579], [6.43, 6.566, 7.732], [5.759, 7.667, 11.286], [1.25, 0.537, 7.616], [0.655, 1.933, 5.496], [3.642, 8.702, 6.942], [6.142, 5.999, 9.253], [3.628, 1.911, 14.414], [5.027, 6.61, 10.286], [10.047, 1.364, 9.281], [3.46, 2.88, 13.084], [0.728, 7.141, 8.132], [2.241, 1.705, 9.672], [9.621, 7.134, 5.586], [8.644, 1.46, 8.471], [10.139, 5.967, 7.89], [3.02, 0.403, 5.823], [6.98, 5.844, 17.983], [8.428, 4.954, 12.778], [9.796, 0.626, 13.524], [5.858, 9.035, 14.415], [7.225, 6.002, 13.17], [3.28, 7.744, 17.474], [0.461, 9.756, 5.391], [10.039, 0.876, 11.962], [0.999, 1.764, 8.653], [4.478, 5.426, 11.224], [2.16, 6.698, 7.48], [0.754, 7.587, 9.708], [9.185, 3.889, 13.79], [4.944, 6.432, 7.017], [1.363, 0.512, 6.0], [7.739, 2.528, 9.298], [6.687, 10.07, 12.025], [7.773, 0.113, 8.245], [3.196, 0.365, 9.758], [8.379, 9.39, 6.074], [9.78, 5.87, 12.392], [7.14, 9.61, 7.131], [4.124, 10.233, 6.881], [3.674, 7.267, 7.652], [4.861, 0.728, 13.326], [10.28, 2.947, 6.481], [10.191, 7.342, 13.038], [0.987, 2.264, 15.964], [0.969, 8.822, 10.76], [7.615, 2.656, 10.899], [6.122, 2.148, 11.33], [0.056, 8.493, 7.537], [9.87, 8.713, 6.084], [5.571, 0.698, 11.8], [4.354, 6.221, 14.351], [0.965, 7.983, 12.191], [6.592, 3.251, 13.685], [0.365, 7.138, 14.514], [0.62, 2.11, 11.826], [9.252, 5.818, 6.534], [8.962, 2.128, 7.019], [1.344, 1.271, 17.158], [4.423, 9.802, 14.18], [9.746, 4.379, 5.89], [3.961, 7.389, 9.247], [6.796, 8.162, 7.795], [7.65, 5.815, 6.939], [4.055, 0.388, 8.374], [0.745, 3.134, 7.796], [2.276, 9.594, 10.179], [5.15, 6.734, 23.101], [8.418, 1.546, 21.021], [9.506, 0.49, 17.409], [10.107, 8.943, 20.568], [5.149, 2.85, 24.574], [6.901, 7.692, 20.364], [3.4, 4.146, 24.204], [6.868, 8.186, 12.792], [1.65, 2.85, 24.577], [6.901, 9.397, 24.202], [10.4, 0.367, 22.816], [6.9, 2.896, 22.62], [7.808, 0.078, 18.333], [5.152, 8.102, 24.572], [5.15, 0.042, 24.626], [3.673, 6.666, 18.624], [3.398, 2.895, 22.619], [2.602, 7.046, 14.241], [3.4, 9.396, 24.202], [5.527, 0.802, 17.164], [6.898, 4.146, 24.204], [10.222, 2.057, 20.268], [5.827, 4.901, 17.402], [3.413, 0.479, 19.748], [3.4, 0.368, 22.812], [1.877, 6.674, 20.997], [8.648, 6.732, 23.102], [10.403, 8.147, 22.616], [8.34, 5.652, 17.059], [2.113, 5.414, 13.171], [10.4, 9.394, 24.203], [1.573, 1.828, 20.991], [3.401, 5.619, 22.815], [8.126, 9.382, 20.633], [5.357, 1.598, 21.024], [1.65, 6.732, 23.1], [2.195, 4.206, 20.05], [10.215, 0.19, 19.427], [9.883, 1.918, 15.842], [8.65, 8.101, 24.573], [8.65, 0.043, 24.631], [6.909, 3.66, 20.593], [5.097, 6.916, 21.02], [4.892, 4.141, 20.604], [10.401, 2.894, 22.622], [9.361, 3.837, 16.906], [6.889, 0.468, 20.055], [5.639, 2.845, 17.23], [4.414, 8.654, 16.788], [5.151, 1.483, 23.102], [3.401, 8.145, 22.617], [1.65, 5.292, 24.627], [5.15, 5.292, 24.629], [3.482, 2.46, 20.302], [1.65, 1.482, 23.104], [8.651, 2.851, 24.577], [8.788, 6.946, 21.033], [9.124, 3.954, 20.486], [8.646, 5.292, 24.63], [6.898, 5.618, 22.814], [1.456, 9.468, 21.085], [6.904, 8.147, 22.616], [1.65, 8.1, 24.571], [6.902, 0.37, 22.814], [1.651, 0.042, 24.63], [3.549, 5.621, 20.309], [10.399, 4.146, 24.206], [8.083, 0.136, 15.775], [10.41, 7.599, 19.146], [5.693, 9.329, 19.922], [8.652, 1.484, 23.105], [10.398, 5.618, 22.816], [5.051, 4.576, 13.193], [10.525, 7.193, 16.983], [6.769, 2.525, 19.053], [3.94, 2.621, 18.362], [9.752, 2.522, 18.346], [1.077, 3.69, 13.14], [0.738, 3.88, 15.914], [10.4, 10.021, 11.1], [3.303, 9.036, 20.48], [8.047, 1.725, 14.392], [8.834, 8.222, 12.986], [7.611, 2.955, 16.382], [0.094, 5.236, 18.044], [6.882, 7.482, 18.23], [4.485, 2.783, 15.477], [6.548, 9.397, 16.847], [2.377, 8.848, 18.272], [10.02, 9.134, 16.877], [0.033, 5.523, 20.187], [3.35, 8.778, 13.59], [1.927, 2.017, 14.671], [3.358, 0.378, 17.538], [2.339, 7.088, 16.282]]}, "run_times": ["melt and quench of 2 cells with the learned potential PET-MAD, 64 runs (167 atoms): 2,068 to 5,262 s each on 4 vCPUs (AMD EPYC, Intel Xeon).", "r²SCAN relaxation in VASP, 128 runs (167 atoms): 1,281 to 13,931 s each on 16 vCPUs (AMD EPYC, Intel Xeon).", "HSE06 single point in VASP, 4 runs (167 atoms): 1,666 to 3,541 s each on 16 vCPUs (AMD EPYC, Intel Xeon)."]}